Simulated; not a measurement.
{"series": "O between two crystals of Rh(001)", "what_changes": "its amount", "about": "These values are gathered from the members' own records, and the series may have further members that aren't given here. A pair of members is compared in the methods that have both. The methods disagree on it if two put it in opposite orders, each by more than any stated margin, and it's otherwise too close to tell if one is within that margin. Signs are counted likewise. A percentage is null where the mean size is within the margin. Agreement between methods doesn't show that they're right.", "quantities": [{"quantity": "the specific resistance at 300 K, in fΩ m²", "methods_and_checks": ["Landauer transmission at zero bias between perfect leads, by plane-wave DFT, with every method on one structure. The value is 1/G − (1/G₁ + 1/G₂)/2, where G₁ and G₂ are the ballistic conductances of the two leads alone. A join with foreign atoms is in the lowest form that was found with the conductors' faces free to rearrange, and not as a process would leave it. Leads of one conductor are aligned or twinned, so their clean join has no ordinary grain boundary and little or no resistance, whereas two conductors' has its own. Its values can differ twofold between nearly tied forms, or between repeats. This method missed its lab check. On sharp joins of 27 pairs of elemental metals, the main method differed from the resistances measured in cold, mostly sputtered multilayers by a factor of 1.8 on average, with 16 too high, and several off by over threefold. A magnet counted by a quarter of the sum of its two spins' resistances. Without the 4 pairs that mix most in those samples the mean factor was 1.6. Where two pairs' measurements differ by over 75%, it ordered them rightly 83% of the time. Through a layer of h-BN it was many orders of magnitude under the one measurement, whose transferred sheet may not have been in clean contact. We found no usable measurement for a conducting liner, a residue or a compound's join."], "members": [{"member": "about 3 O atoms per nm²", "note": "It has 3.5 per nm². From the bottom up, the repeat's layers of atoms around the O are 8 Rh / 8 Rh / 1 O / 7 Rh / 1 O / 8 Rh / 8 Rh, with 1.9, 1.2, 0.7, 0.7, 1.2 and 1.9 Å between their mean heights. The plane there that the fewest bonds between the leads' atoms cross has 85% as many as in the lower crystal, counting a bond as fading from 2.77 to 3.09 Å. Other forms, in r²SCAN: 0.18 (0.06 J/m² higher) and 0.186 (0.06 J/m² higher).", "r²SCAN": 0.15, "PBEsol": 0.149, "LAK": 0.149}, {"member": "about 7.5 O atoms per nm²", "note": "It has 6.9 per nm². From the bottom up, the repeat's layers of atoms around the O are 8 Rh / 8 Rh / 2 O / 7 Rh / 2 O / 8 Rh / 8 Rh, with 1.9, 1.2, 0.9, 0.9, 1.2 and 1.9 Å between their mean heights. The plane there that the fewest bonds between the leads' atoms cross has 75% as many as in the lower crystal, counting a bond as fading from 2.77 to 3.09 Å.", "r²SCAN": 0.314, "PBEsol": 0.309, "LAK": 0.316}, {"member": "about 15 O atoms per nm²", "note": "It has 15.6 per nm². From the bottom up, the repeat's layers of atoms around the O are 8 Rh / 8 Rh / 1 O / 8 Rh / 8 O / 8 Rh / 8 Rh, with 1.9, 1.0, 1.0, 1.5, 1.5 and 1.9 Å between their mean heights. One plane there is crossed by no bond of under 3.09 Å between the leads' atoms. Other forms, in r²SCAN: 0.649 (0.00 J/m² higher).", "r²SCAN": 0.649, "PBEsol": 0.584, "LAK": 0.744}], "agreement": {"margin": 0.02, "all methods": {"on_each_member's_sign": {"agree": 3, "disagree": 0}, "on_each_pair's_order": {"agree": 3, "disagree": 0}}, "PBEsol against r²SCAN": {"on_each_member's_sign": {"agree": 3, "disagree": 0}, "on_each_pair's_order": {"agree": 3, "disagree": 0}, "mean_difference": -0.0237, "mean_absolute_difference_as_percent_of_the_mean_size": 6.4, "mean_absolute_difference_in_changes_between_members_as_percent_of_their_mean_size": 12.8}, "LAK against r²SCAN": {"on_each_member's_sign": {"agree": 3, "disagree": 0}, "on_each_pair's_order": {"agree": 3, "disagree": 0}, "mean_difference": 0.032, "mean_absolute_difference_as_percent_of_the_mean_size": 8.8, "mean_absolute_difference_in_changes_between_members_as_percent_of_their_mean_size": 19.2}}}, {"quantity": "the least work of separation that was found, with the foreign atoms free to take either face, in J/m²", "methods_and_checks": ["Plane-wave DFT, at 0 K, with the other methods as single points. A join with foreign atoms is in the lowest form that was found with the conductors' faces free to rearrange, and not as a process would leave it. Leads of one conductor are aligned or twinned, so their clean join has no ordinary grain boundary and little or no resistance, whereas two conductors' has its own. Its values can differ twofold between nearly tied forms, or between repeats. The work of separation is the least that was found for a cut at the join, with the foreign atoms free to take any place on either face, so a fast crack may need more. The leads' atoms only relax after each such move, though that can rebuild a face. None comes from or goes to the bulk on parting, so the faces keep any vacancies of the join. Works of adhesion missed our lab check, on 12 similar pairs, nearly all with Cu. Clean cells at 0 K differed from the measurements, most of which were made hot, by 99% of their size on average (10 too high)."], "members": [{"member": "about 3 O atoms per nm²", "note": "It has 3.5 per nm². From the bottom up, the repeat's layers of atoms around the O are 8 Rh / 8 Rh / 1 O / 7 Rh / 1 O / 8 Rh / 8 Rh, with 1.9, 1.2, 0.7, 0.7, 1.2 and 1.9 Å between their mean heights. The plane there that the fewest bonds between the leads' atoms cross has 85% as many as in the lower crystal, counting a bond as fading from 2.77 to 3.09 Å.", "r²SCAN": 4.0, "PBEsol": 4.28, "RPBE": 3.05}, {"member": "about 7.5 O atoms per nm²", "note": "It has 6.9 per nm². From the bottom up, the repeat's layers of atoms around the O are 8 Rh / 8 Rh / 2 O / 7 Rh / 2 O / 8 Rh / 8 Rh, with 1.9, 1.2, 0.9, 0.9, 1.2 and 1.9 Å between their mean heights. The plane there that the fewest bonds between the leads' atoms cross has 75% as many as in the lower crystal, counting a bond as fading from 2.77 to 3.09 Å. On parting, 2 Rh of the leads moved by over 1 Å (up to 2.9), and the work includes whatever that rebuilding gains.", "r²SCAN": 3.01, "PBEsol": 3.21, "RPBE": 2.13}, {"member": "about 15 O atoms per nm²", "note": "It has 15.6 per nm². From the bottom up, the repeat's layers of atoms around the O are 8 Rh / 8 Rh / 1 O / 8 Rh / 8 O / 8 Rh / 8 Rh, with 1.9, 1.0, 1.0, 1.5, 1.5 and 1.9 Å between their mean heights. One plane there is crossed by no bond of under 3.09 Å between the leads' atoms.", "r²SCAN": 1.75, "PBEsol": 1.53, "RPBE": 0.65}], "agreement": {"margin": 0.05, "all methods": {"on_each_member's_sign": {"agree": 3, "disagree": 0}, "on_each_pair's_order": {"agree": 3, "disagree": 0}}, "PBEsol against r²SCAN": {"on_each_member's_sign": {"agree": 3, "disagree": 0}, "on_each_pair's_order": {"agree": 3, "disagree": 0}, "mean_difference": 0.0867, "mean_absolute_difference_as_percent_of_the_mean_size": 8.0, "mean_absolute_difference_in_changes_between_members_as_percent_of_their_mean_size": 22.2}, "RPBE against r²SCAN": {"on_each_member's_sign": {"agree": 3, "disagree": 0}, "on_each_pair's_order": {"agree": 3, "disagree": 0}, "mean_difference": -0.977, "mean_absolute_difference_as_percent_of_the_mean_size": 33.4, "mean_absolute_difference_in_changes_between_members_as_percent_of_their_mean_size": 9.8}}}]}